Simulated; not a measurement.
{"formula": "KYP4O12", "space_group": "P2_1", "property": "piezoelectric response", "method": {"name": "r²SCAN, from the Berry phases and stresses of strained cells, the Born charges and the vibrations at Γ, at 0 K", "program": "dft", "known_error": "In our tests of r²SCAN on three crystals like wurtzite, d₃₃ was 2 to 20% from the measured one, and a soft crystal's coefficients, or those whose electrons' and atoms' parts largely cancel, can be much further off."}, "notes": ["The coefficients are the independent ones of one domain, in Voigt's notation, with x along a and y in the plane of a and b. e is for a held strain, and d for a free crystal. Both change sign in the inverted crystal.", "The remaining notes are on the crystal's structure and ground state.", "The gap in r²SCAN is typically 20 to 30% too narrow, by our tests."], "structure": {"cell": {"a": 7.238, "b": 8.316, "c": 7.862, "beta": 91.64}, "sites": [["K", "2a", 0.233, -0.0131, 0.2804], ["Y", "2a", 0.2628, 0.3018, 0.7572], ["P", "2a", 0.0635, 0.9264, 0.905], ["P", "2a", 0.115, 0.5541, 0.401], ["P", "2a", 0.4014, 0.719, 0.9029], ["P", "2a", 0.4973, 0.4526, 0.3802], ["O", "2a", 0.0252, 0.709, 0.3532], ["O", "2a", 0.0355, 0.4136, 0.2793], ["O", "2a", 0.0751, 0.3984, 0.9618], ["O", "2a", 0.1103, 0.4977, 0.58], ["O", "2a", 0.18, 0.0725, 0.9281], ["O", "2a", 0.1889, 0.7692, 0.8913], ["O", "2a", 0.3235, 0.5659, 0.3421], ["O", "2a", 0.3337, 0.0548, 0.6151], ["O", "2a", 0.4137, 0.5563, 0.8265], ["O", "2a", 0.4648, 0.352, 0.5334], ["O", "2a", 0.4752, 0.7479, 0.0791], ["O", "2a", 0.4899, 0.3438, 0.2137]], "relaxed_in": "r²SCAN", "starting_structure": "a measured one from the Crystallography Open Database"}, "values": {"largest_longitudinal_e_C_per_m2": 0.35, "largest_longitudinal_d_pC_per_N": 5.1, "largest_shear_d_pC_per_N": 7.5, "size_of_hydrostatic_d_pC_per_N": 3.5, "largest_longitudinal_g_mV_m_per_N": 73.1, "largest_thickness_coupling_k2_percent": 1.9, "largest_shear_thickness_coupling_k2_percent": 2.4, "largest_clamped_film_e31f_C_per_m2": 0.4, "largest_harvesting_figure_GPa": 2.4, "e_C_per_m2": {"e14": -0.12, "e16": 0.06, "e21": -0.11, "e22": -0.35, "e23": 0.12, "e25": -0.21, "e34": -0.1, "e36": -0.07}, "d_pC_per_N": {"d14": -3.7, "d16": 0.9, "d21": -1.6, "d22": -5.1, "d23": 3.3, "d25": -5.7, "d34": -3.4, "d36": -2.0}, "elastic_constants_GPa": {"C11": 108, "C12": 20.7, "C13": 38.1, "C22": 100, "C23": 35.3, "C33": 116, "C44": 31.9, "C55": 54.1, "C66": 42.7, "C15": -8.6, "C25": -13.5, "C35": 3.0, "C46": -3.9}}, "ground_state": {"method": "r²SCAN", "program": "dft", "energy_above_hull_meV_per_atom": 0, "magnetic_order": "none"}, "notes_on_the_results": {"notes": ["The longitudinal e is largest in size along b, at −0.35 C/m². Of that, +0.05 comes from the electrons with the atoms held, and −0.40 from the atoms' shifts, to which the vibration at 189 cm⁻¹ (48% Y and 42% O, by kinetic energy) gives −0.23.", "A plate's most nearly longitudinal thickness vibration has a coupling k² of up to 1.9%, with the plate's normal along b. Along it, the static permittivity with the cell held is 7.5, and the stiffness against stretching is 100 GPa. A shear thickness vibration's k² is up to 2.4%, with the normal along (x, y, z) = (−0.03, 0.71, 0.71). Its motion is along (x, y, z) = (0.36, 0.72, −0.59), with an e of 0.22 C/m² in size and a stiffness at zero field of 33.5 GPa. The static permittivity along that normal is 6.9.", "In a film that its substrate holds in the plane, the transverse coefficient e₃₁,f, which is the charge on its faces for a stretch in the plane, is up to 0.40 C/m² in size, with the film's normal along b. With that normal, e₃₁,f is +0.40 C/m² for a stretch along (x, y, z) = (−0.51, 0.00, 0.86), against −0.19 for one across that. Of the +0.40, 0.00 comes from the electrons with the atoms held, and +0.40 from the atoms' shifts, to which the vibration at 66 cm⁻¹ (79% K and 13% O, by kinetic energy) gives +0.39. The harvesting figure e₃₁,f²/ε is up to 2.4 GPa, with the normal along b, where the film's relative permittivity is 7.7.", "In size, the largest longitudinal d is 5.1 pC/N, along b. The largest voltage coefficient g of a plate with electrodes on its faces, which is d over the free crystal's permittivity, both along its normal, is 73.1 mV m/N, along b. The largest shear coefficient of any cut is 7.5 pC/N in size, with the field along b, and the shear in the plane normal to the field. The hydrostatic coefficient, which is the polarisation that an equal pressure on all sides gives, is 3.5 pC/N in size. For a field along the polar axis, in whichever sense gives the larger result, the least of the three principal strain coefficients is −4.6 pC/N."]}, "run_times": {"this_property": ["r²SCAN DFPT Γ-point phonons, permittivity and Born charges with their ground state (36 atoms, 24 k-points, further k-points of its own for the field's response): 1.8 min on 16 vCPUs (AMD EPYC).", "r²SCAN single point with Berry-phase polarisation, 9 runs (36 atoms, 48 k-points): 11 to 20 s each on 16 vCPUs, summing to 2.2 min.", "Together these used 63 vCPU-minutes."]}}